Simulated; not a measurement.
{"property": "hyperfine couplings of a paramagnetic defect, as ESR and ENDOR would see them", "host": "4H-SiC", "formula": "SiC", "defect": "an interstitial Rh", "symbol": "Rh_i", "charge": 0, "spin_S": "1/2", "method": "Every coupling is calculated by DFT, and not measured, in the plane-wave PAW program VASP 6.6.1 (a patched build), with the tensors as in Szász, Hornos, Marsman and Gali (Phys. Rev. B 88, 075202). Each is under its method's name: the screened hybrid HSE06; DD-PBE0, an unscreened hybrid with a share of 1/ε∞ = 0.151 of exact exchange (with ε∞ from r²SCAN in our DFT code); the meta-GGA r²SCAN; or the GGA PBEsol. With less exact exchange a trapped carrier tends to spread further. The cell has 160 sites, on r²SCAN's lattice from our DFT code, with the Γ point alone, a cutoff of 400 eV and the PAW files C, Rh_sv_GW and Si_GW. The starting structure and the spin came from an earlier search over sites, shapes and spins, in r²SCAN and HSE06 in our DFT code. HSE06 relaxed it at that spin, aiming at forces under 0.05 eV/Å. Each method was then made self-consistent at that one structure and spin, from HSE06's orbitals. To show the one k-point's error, which is probably smaller in the hybrids, PBEsol was also run on a 2×2×2 Monkhorst–Pack mesh. The contact term includes VASP's perturbative term for the core's polarisation at C and Rh, which VASP finds with a GGA's potential in every method. It leaves out the frozen core's polarisation at Si. The calculation is scalar-relativistic, with no spin–orbit coupling, and so has no g shift and no orbital term. It has no vibrations either. Nuclear spins, moments and abundances are from EasySpin's table, after Stone (IAEA INDC(NDS)-0658 and 0650).", "lab_check": "For transition-metal guests' own nuclei, the method missed its check against 28 measured couplings: HSE06's median error in a coupling's size was 39%, with 8 within 30%. DD-PBE0's was 39%, r²SCAN's 51% and PBEsol's 48%. Even the 16 d³ and d⁵ ions of V to Fe, which have little orbital moment, were all too small in size in HSE06, by 30 to 57%. The 5 d⁷ and d⁸ ions of Co, Ni and Cu, whose orbital term is left out, were all too large, by 15 to 216%. For nuclei other than transition-metal guests' own, the method passed its check against 73 measured couplings of 45 centres: HSE06's median error in a coupling's size was 7%, with 65 within 30%. DD-PBE0's was 7%, r²SCAN's 10% and PBEsol's 19%. HSE06's median error in 16 measured quadrupole couplings' sizes was 8%, and 58 of 71 centres had the point group of their source's model. Signs weren't checked, and many of the measured values were read from abstracts or from others' tables. Another 8 measured centres have no finished calculation.", "known_error": "In tests in HSE06 on a few centres, the largest coupling of the atom with the most spin changed by up to 7% in a cell twice as large (5 centres, in SiC, AlN, Si₃N₄ and HfO₂), by up to 3% with a higher cutoff and finer grids (9 centres), and by under 1% when relaxed further (10). In the first two of those tests, weaker couplings changed by up to 11% and 6%. All of those were at the Γ point. For five more centres in smaller cells of InGaZnO₄, In₂O₃ and ZnO, three of them at a mean-value point, the higher cutoff and finer grids changed none by over 4%. In narrower gaps the spin reaches further, and the errors are larger: for Se⁺ in Si, in PBEsol, 512 sites on a mesh changed the nearest Si's coupling by about 20%, and a weaker one by over a factor of two. Each PAW file was tested on a few small radicals or free ions, against all-electron X2C in PySCF in the same functional, with the coupling's operator by our own code. Each isotope below has VASP's error in a for the worst test with s-like spin, and for the worst with pure p or d spin, whose a comes from polarisation alone, where there was such a test. Those errors are percentages of the all-electron HSE06 value, and a positive one lies on the side away from zero. With p or d spin, much of r²SCAN's and PBEsol's difference from HSE06 in a is this error in the core's treatment, so b and the atoms' spins compare the functionals more fairly. The field gradients weren't tested in that way. Quadrupole couplings of B, Zn, Ga, Ge and In may be somewhat off. Searching 47 defects again, with three times the random moves, found a state that was over 0.1 eV lower at 5 of their 154 stable charges (3%), all in oxides.", "definitions": "Couplings are for H = S·A·I, with the state's whole spin S, and include the sign of the isotope's magnetic moment. The isotropic part a is the contact term. The axial part b is half of the dipolar principal value of largest size, so an axial tensor has a + 2b along its axis and a − b across it. At g = 2, 28.0 MHz splits a line by 1 mT. Vzz is the electric field gradient's principal value of largest size, and η is |Vxx − Vyy|/|Vzz|. In the methods other than HSE06, b and Vzz are from the principal values whose axes lie nearest to HSE06's. An atom's spin is the net spin, in electrons, of all the space that is nearer to it than to any other atom, so a vacancy's is shared among its neighbours. The parts by angular momentum are those within its PAW sphere, which misses much of a diffuse orbital and can take in some of a neighbour's. Places are in Å from the defect's middle. They and the axes are in the Cartesian frame of the primitive cell below. A small v is a vacancy.", "notes": ["Spin lies in the d shell of Rh. Except in high-spin d⁵ and octahedral d³, the missing orbital term can change its couplings by up to a factor of three, or even their sign."], "structure_in_HSE06": {"in_words": "One Rh lies between the sites, with 4 C at 1.96 to 2.21 Å and 6 Si at 2.14 to 2.57 Å. Of the host's other atoms, these have drawn apart: C–Si from 1.89 to 2.66 Å.", "atoms_as_element_x_y_z_spin": ["Rh 0.00 0.00 0.00 0.26", "C -1.85 -0.55 0.33 0.42", "C 1.88 -0.68 0.46 0.02", "Si 0.37 -1.73 1.21 0.02", "C 0.13 2.13 0.44 0.04", "C 0.12 0.27 -2.19 0.02", "Si -1.53 1.21 1.14 0.00", "Si -1.54 -0.69 -1.57 0.00", "Si 1.73 1.16 1.13 0.01", "Si 1.72 -0.69 -1.52 0.01", "Si 0.12 2.07 -1.51 0.00"]}, "spin_on_all_atoms_by_element": {"HSE06": {"C": 0.62, "Rh": 0.26, "Si": 0.12}, "DD-PBE0": {"C": 0.62, "Rh": 0.25, "Si": 0.13}, "r²SCAN": {"C": 0.65, "Rh": 0.24, "Si": 0.12}, "PBEsol": {"C": 0.62, "Rh": 0.21, "Si": 0.16}, "PBEsol on the mesh": {"C": 0.61, "Rh": 0.22, "Si": 0.17}}, "isotopes": {"¹⁰³Rh": {"I": "1/2", "γ/2π_MHz/T": -1.348, "natural_abundance_percent": 100.0, "tests_on_radicals": {"with pure d spin": {"all_electron_a_in_HSE06_MHz": 95.3, "VASP's_error_percent": {"HSE06": 2, "r²SCAN": 7, "PBEsol": 1}}}}, "¹³C": {"I": "1/2", "γ/2π_MHz/T": 10.708, "natural_abundance_percent": 1.07, "tests_on_radicals": {"with s-like spin": {"all_electron_a_in_HSE06_MHz": 288, "VASP's_error_percent": {"HSE06": 1, "r²SCAN": 9, "PBEsol": 5}}, "with pure p spin": {"all_electron_a_in_HSE06_MHz": 83.2, "VASP's_error_percent": {"HSE06": 5, "r²SCAN": 40, "PBEsol": 19}}, "VASP's_error_in_b_in_HSE06_percent": 3}}, "²⁹Si": {"I": "1/2", "γ/2π_MHz/T": -8.465, "natural_abundance_percent": 4.6832, "tests_on_radicals": {"with s-like spin": {"all_electron_a_in_HSE06_MHz": -416, "VASP's_error_percent": {"HSE06": 1, "r²SCAN": -5, "PBEsol": 2}}, "with pure p spin": {"all_electron_a_in_HSE06_MHz": -145, "VASP's_error_percent": {"HSE06": 3, "r²SCAN": -15, "PBEsol": 8}}, "VASP's_error_in_b_in_HSE06_percent": -1}}}, "about_the_shells": "No symmetry was imposed on the runs. The approximate point group has those of the crystal's operations that keep the nearby atoms within 0.07 Å (0.2 Å in a flexible network, if its bonds match), and the main spins and their couplings within 15%, in HSE06 or on a mesh if one was run. Spins and tensors are averaged over it, since the supercell and its k-point often have less symmetry than the defect. Where they split like nuclei by more than that, the group found is too low. A shell is the nuclei of one element that lie about as far from the defect's middle and whose principal values match within about 5% of the largest, by symmetry or by chance. Its values are their mean, and its place, neighbours and axis are those of one of them. Only the defect's own atoms, those with the most spin and the most strongly coupled are given, and none that lies nearly as close to the defect's image in the next cell. The values are for one frozen structure, whose spin can be gathered on fewer atoms than ESR finds. A real centre that hops or tunnels between like distortions shows their average, and one on another of the host's sites may differ.", "approximate_point_group": "C1", "shells": [{"nucleus": "¹⁰³Rh", "count": 1, "role": "the defect's own", "place_Å": "0.00 0.00 0.00", "from_the_nearest_atom_with_the_most_spin_Å": 1.96, "neighbours": "4 C at 1.96 to 2.21 Å and 6 Si at 2.14 to 2.57 Å", "spin_on_each_atom": {"HSE06": 0.264, "DD-PBE0": 0.248, "r²SCAN": 0.237, "PBEsol": 0.212, "PBEsol on the mesh": 0.224}, "spin_in_its_sphere_in_HSE06": {"p": 0.007, "d": 0.253, "f": 0.001}, "isotropic_a_MHz": {"HSE06": 22.9, "DD-PBE0": 19.5, "r²SCAN": 23.7, "PBEsol": 12.1, "PBEsol on the mesh": 12.5}, "core's_part_of_a_in_HSE06_MHz": 5.5, "axial_b_MHz": {"HSE06": 9.84, "DD-PBE0": 9.42, "r²SCAN": 8.51, "PBEsol": 8.41, "PBEsol on the mesh": 8.67}, "principal_values_in_HSE06_MHz": [42.6, 20.3, 5.86], "axis_of_b_in_HSE06": "-0.01 0.47 0.88"}, {"nucleus": "¹³C", "count": 1, "role": "the one with the most spin in HSE06", "place_Å": "-1.85 -0.55 0.33", "neighbours": "3 Si at 1.77 to 1.97 Å and 1 Rh at 1.96 Å", "spin_on_each_atom": {"HSE06": 0.416, "DD-PBE0": 0.396, "r²SCAN": 0.417, "PBEsol": 0.347, "PBEsol on the mesh": 0.34}, "spin_in_its_sphere_in_HSE06": {"s": 0.015, "p": 0.218}, "isotropic_a_MHz": {"HSE06": 55.8, "DD-PBE0": 51.0, "r²SCAN": 90.0, "PBEsol": 45.1, "PBEsol on the mesh": 45.6}, "core's_part_of_a_in_HSE06_MHz": -45.6, "axial_b_MHz": {"HSE06": 39.2, "DD-PBE0": 37.4, "r²SCAN": 40.8, "PBEsol": 32.0, "PBEsol on the mesh": 31.2}, "principal_values_in_HSE06_MHz": [134, 17.0, 16.3], "axis_of_b_in_HSE06": "-0.64 0.68 -0.36"}, {"nucleus": "²⁹Si", "count": 1, "place_Å": "0.37 -1.73 1.21", "from_the_nearest_atom_with_the_most_spin_Å": 2.66, "neighbours": "3 C at 1.84 to 1.99 Å and 1 Rh at 2.14 Å", "spin_on_each_atom": {"HSE06": 0.022, "DD-PBE0": 0.026, "r²SCAN": 0.025, "PBEsol": 0.034, "PBEsol on the mesh": 0.036}, "spin_in_its_sphere_in_HSE06": {"s": 0.002, "p": 0.007, "d": -0.001}, "isotropic_a_MHz": {"HSE06": -21.8, "DD-PBE0": -24.6, "r²SCAN": -31.7, "PBEsol": -29.8, "PBEsol on the mesh": -27.0}, "axial_b_MHz": {"HSE06": -4.99, "DD-PBE0": -5.04, "r²SCAN": -4.89, "PBEsol": -5.08, "PBEsol on the mesh": -5.5}, "principal_values_in_HSE06_MHz": [-31.7, -18.6, -14.9], "axis_of_b_in_HSE06": "0.94 0.23 -0.24"}, {"nucleus": "²⁹Si", "count": 1, "place_Å": "3.29 -1.58 1.09", "from_the_nearest_atom_with_the_most_spin_Å": 5.3, "neighbours": "4 C at 1.78 to 1.89 Å", "spin_on_each_atom": {"HSE06": 0.011, "DD-PBE0": 0.011, "r²SCAN": 0.011, "PBEsol": 0.011, "PBEsol on the mesh": 0.012}, "spin_in_its_sphere_in_HSE06": {"s": 0.002, "p": 0.007, "d": 0.002}, "isotropic_a_MHz": {"PBEsol": -16.7, "PBEsol on the mesh": -25.2}, "axial_b_MHz": {"HSE06": -2.55, "DD-PBE0": -2.57, "r²SCAN": -2.6, "PBEsol": -2.53, "PBEsol on the mesh": -2.43}, "principal_values_in_HSE06_MHz": [-24.3, -16.7, -16.6], "axis_of_b_in_HSE06": "0.72 -0.61 0.32"}, {"nucleus": "²⁹Si", "count": 1, "place_Å": "-1.53 1.21 1.14", "from_the_nearest_atom_with_the_most_spin_Å": 1.97, "neighbours": "4 C at 1.85 to 2.03 Å and 1 Rh at 2.26 Å", "spin_on_each_atom": {"HSE06": 0.003, "DD-PBE0": 0.005, "r²SCAN": 0.002, "PBEsol": 0.009, "PBEsol on the mesh": 0.009}, "spin_in_its_sphere_in_HSE06": {"s": -0.002, "p": -0.006, "d": 0.008}, "isotropic_a_MHz": {"HSE06": 20.8, "DD-PBE0": 18.3, "PBEsol": 12.7, "PBEsol on the mesh": 12.2}, "axial_b_MHz": {"HSE06": 0.53, "DD-PBE0": 0.42, "r²SCAN": 0.65, "PBEsol": 0.21, "PBEsol on the mesh": 0.18}, "principal_values_in_HSE06_MHz": [21.9, 20.7, 19.8]}, {"nucleus": "¹³C", "count": 1, "place_Å": "-4.59 -0.65 0.43", "from_the_nearest_atom_with_the_most_spin_Å": 2.74, "neighbours": "4 Si at 1.86 to 1.89 Å", "spin_on_each_atom": {"HSE06": 0.023, "DD-PBE0": 0.024, "r²SCAN": 0.025, "PBEsol": 0.027, "PBEsol on the mesh": 0.027}, "spin_in_its_sphere_in_HSE06": {"s": 0.003, "p": 0.012}, "isotropic_a_MHz": {"HSE06": 16.5, "DD-PBE0": 16.1, "r²SCAN": 17.8, "PBEsol": 15.3, "PBEsol on the mesh": 17.8}, "core's_part_of_a_in_HSE06_MHz": -2.22, "axial_b_MHz": {"HSE06": 2.57, "DD-PBE0": 2.65, "r²SCAN": 2.75, "PBEsol": 2.84, "PBEsol on the mesh": 2.85}, "principal_values_in_HSE06_MHz": [21.7, 14.1, 13.9], "axis_of_b_in_HSE06": "0.97 -0.19 0.12"}, {"nucleus": "²⁹Si", "count": 1, "place_Å": "-1.54 -0.69 -1.57", "from_the_nearest_atom_with_the_most_spin_Å": 1.93, "neighbours": "4 C at 1.85 to 2.01 Å and 1 Rh at 2.30 Å", "spin_on_each_atom": {"HSE06": -0.001, "DD-PBE0": 0.0, "r²SCAN": -0.002, "PBEsol": 0.004, "PBEsol on the mesh": 0.004}, "spin_in_its_sphere_in_HSE06": {"s": -0.002, "p": -0.006, "d": 0.005}, "isotropic_a_MHz": {"HSE06": 15.8, "DD-PBE0": 14.0, "r²SCAN": 14.4, "PBEsol": 10.4, "PBEsol on the mesh": 10.5}, "axial_b_MHz": {"HSE06": 0.46, "DD-PBE0": 0.41, "r²SCAN": 0.56, "PBEsol": 0.31, "PBEsol on the mesh": 0.28}, "principal_values_in_HSE06_MHz": [16.7, 15.6, 15.1], "axis_of_b_in_HSE06": "-0.37 0.05 0.93"}, {"nucleus": "¹³C", "count": 1, "place_Å": "0.13 2.13 0.44", "from_the_nearest_atom_with_the_most_spin_Å": 3.34, "neighbours": "4 Si at 1.81 to 2.03 Å and 1 Rh at 2.18 Å", "spin_on_each_atom": {"HSE06": 0.035, "DD-PBE0": 0.037, "r²SCAN": 0.036, "PBEsol": 0.042, "PBEsol on the mesh": 0.041}, "spin_in_its_sphere_in_HSE06": {"s": 0.001, "p": 0.018}, "isotropic_a_MHz": {"HSE06": 2.44, "DD-PBE0": 1.85, "r²SCAN": 4.9, "PBEsol": 1.43, "PBEsol on the mesh": 1.65}, "core's_part_of_a_in_HSE06_MHz": -3.98, "axial_b_MHz": {"HSE06": 3.7, "DD-PBE0": 3.86, "r²SCAN": 3.83, "PBEsol": 4.11, "PBEsol on the mesh": 4.0}, "principal_values_in_HSE06_MHz": [9.84, -1.95, -0.58], "axis_of_b_in_HSE06": "0.89 -0.37 -0.28"}], "agreement_between_methods": {"about": "Each is against HSE06. The overlap is 1 − Σ|s − s′|/Σ(|s| + |s′|) over all atoms, and is 1 where their spins are the same. The counts and the mean are over the shells above that have a principal value of 5 MHz or more in HSE06, and the mean is of the changes' sizes, in the principal value whose axis lies nearest to that of HSE06's largest.", "DD-PBE0": {"overlap_of_the_atoms'_spins": 0.96, "shells_with_the_same_sign_of_a": "8 of 8", "same_strongest_shell": true, "mean_change_in_the_largest_principal_value_percent": 7}, "r²SCAN": {"overlap_of_the_atoms'_spins": 0.97, "shells_with_the_same_sign_of_a": "8 of 8", "same_strongest_shell": true, "mean_change_in_the_largest_principal_value_percent": 14}, "PBEsol": {"overlap_of_the_atoms'_spins": 0.88, "shells_with_the_same_sign_of_a": "8 of 8", "same_strongest_shell": true, "mean_change_in_the_largest_principal_value_percent": 21}}, "host_crystal": {"space_group": "P6_3mc", "primitive_cell_Å": ["3.0779 0.0000 0.0000", "-1.5390 2.6655 0.0000", "0.0000 0.0000 10.0772"], "supercell_matrix": [[0, 4, 0], [2, -1, -1], [-5, -2, 0]], "nearest_image_Å": 12.3}, "run_times": ["a rough start in PBEsol or PBEsol+U, an HSE06 relaxation, and the couplings in HSE06 and then in the three other methods, and in PBEsol on a mesh, in VASP (161 atoms): 7,689 s on 16 vCPUs (Intel Xeon)."]}